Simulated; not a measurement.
{"formula": "Sr3InTi2O9", "space_group": "P-3m1", "property": "magnetic moments under pressure", "method": {"name": "r²SCAN, from cells of slightly less and more volume with the shape and atoms relaxed, at 0 K", "program": "dft", "known_error": "In our tests of r²SCAN on three strongly magnetic metals, the net moment's fall with pressure was within 12% of the measured one in two of them, but three times too small in YFe₂, and in 29 crystals whose d ln m/d ln V was 1 or more, another meta-GGA found no magnetic order in half, and typically differed by a factor of two in the rest."}, "notes": ["The remaining notes are on the crystal's structure and ground state.", "r²SCAN can give a metal moments that are too large, or that the real one lacks, and can choose the wrong order."], "caution": "The crystal's structure or ground state is in some doubt; see the notes after the results.", "values": {"log_moment_slope_with_log_volume": 0.41, "hydrostatic_bulk_modulus_GPa": 157}, "structure": {"cell": {"a": 5.652, "c": 6.956}, "sites": [["Sr", "1a", 0, 0, 0], ["Sr", "2d", "1/3", "2/3", 0.3244], ["In", "1b", 0, 0, 0.5], ["Ti", "2d", "1/3", "2/3", 0.8314], ["O", "3e", 0.5, 0, 0], ["O", "6i", 0.1729, 0.8271, 0.68]], "relaxed_in": "r²SCAN", "starting_structure": "a calculated one from the Alexandria database"}, "ground_state": {"method": "r²SCAN", "program": "dft", "energy_above_hull_meV_per_atom": 78, "magnetic_order": "ferromagnetic", "kind_of_order_is_decided_in_this_method": false}, "notes_on_the_results": {"notes": ["With 2% less and more volume (steps of 0.02 in ln V), and the shape and atoms relaxed, in the same magnetic order, the pressure changes by +3.29 and −2.97 GPa, which is a bulk modulus of 157 GPa. Each 1% of volume changes a by 0.32% and c by 0.37%.", "The integral of the spin density's size, which is 0.09 μB per atom, changes by −0.99% when squeezed and by +0.66% when stretched, so d ln m/d ln V is 0.41. The net moment changes by −0.003 and +0.002 μB per formula unit.", "The remaining notes are on the crystal's structure and ground state.", "The magnetic order is undecided, since the lowest states are too close to rank with confidence.", "The ground state's Fermi level lies about 0.3 eV below a gap of about 3.1 eV, with 1 hole between them for every 15 atoms. The crystal's carriers and moments are those of holes in its anions' p bands. A functional without exact exchange spreads such holes too far, and so can a hybrid on the same symmetric structure. A real crystal would probably trap them, on single anions or in bonds between two, and not be a magnetic metal."]}, "run_times": {"this_property": ["r²SCAN relaxation in a fixed cell, 5 runs (15 atoms, 525 k-points, spin-polarised): from 19 s (5 steps) to 38 s (4 steps) on 16 vCPUs, summing to 2.3 min."]}}